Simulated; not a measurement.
{"formula": "AgTeO3", "space_group": "P2_1/m", "property": "spin–orbit splittings at the band edges", "method": {"name": "r²SCAN with spin–orbit coupling", "program": "dft", "known_error": "In our tests on 11 semiconductors with no atom heavier than tellurium, r²SCAN's split-off energies were typically 5% under the measured ones (in Carrier and Wei, arXiv:cond-mat/0403409), while its gaps are usually too narrow, and its spin splittings have had only one test against measurement (Sakano et al., arXiv:1205.3005)."}, "notes": ["The bands, and so the gap, were made self-consistent with spin–orbit coupling, with no atom moved.", "The crystal has an inversion, which with time reversal keeps every level twofold, so no band's spins are split.", "Coordinates of k are in the reciprocal axes of the conventional cell.", "The remaining notes are on the crystal's structure and ground state.", "r²SCAN puts Cu's and Ag's filled d levels too high, so such a compound's gap is typically 0.8 to 1.5 eV too narrow, and can close."], "structure": {"cell": {"a": 5.484, "b": 7.414, "c": 6.94, "beta": 101.42}, "sites": [["Ag", "2a", 0, 0, 0], ["Ag", "2e", 0.4301, 0.25, 0.1775], ["Te", "2c", 0, 0, 0.5], ["Te", "2e", 0.5171, 0.25, 0.6816], ["O", "2e", 0.6614, 0.25, 0.9448], ["O", "2e", 0.9021, 0.25, 0.4367], ["O", "4f", 0.2271, 0.0108, 0.3253], ["O", "4f", 0.2626, 0.0639, 0.7224]], "relaxed_in": "r²SCAN", "starting_structure": "a calculated one from the Materials Project"}, "values": {"r²SCAN_gap_without_the_coupling_eV": 1.72, "r²SCAN_gap_with_the_coupling_eV": 1.7, "valence_top_at": "zone-boundary point k = (0.5, 0, 0)", "conduction_bottom_at": "near k = (0, 0.08, 0)", "valence_spin_splitting_meV": 0, "valence_spin_splitting_coefficient_α_eV_Å": 0, "conduction_spin_splitting_meV": 0, "conduction_spin_splitting_coefficient_α_eV_Å": 0}, "ground_state": {"method": "r²SCAN", "program": "dft", "energy_above_hull_meV_per_atom": 0, "magnetic_order": "none"}, "notes_on_the_results": {"notes": ["Without the coupling, neither edge is a threefold level that lies clear of the other bands, so no split-off energy is given."]}, "run_times": {"this_property": ["r²SCAN+SOC single point with band energies (20 atoms, 36 k-points, with a search for the band edges over many further k-points): 17 s on 16 vCPUs (AMD EPYC)."]}}